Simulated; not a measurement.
{"formula": "Sr2Ge2Se5", "space_group": "P2_1/c", "property": "point defect", "of": {"defect": "Ge vacancy", "site": ["Ge", "4e", 0.4861, 0.0195, 0.6879]}, "method": {"name": "r²SCAN+rVV10 supercell at one k-point, searched from several starting structures in PBEsol, corrected for its size, and set against HSE06's band edges", "program": "VASP 6.6.1, with our DFT code for the band edges and the permittivity, and pydefect 0.10.1 for the correction"}, "notes": ["Charges from +2 to −2 were calculated, in a supercell of 72 atoms whose images lie 12.1 Å apart. There, at one mean-value k-point, away from Γ, VASP relaxed 19 defect structures with PBEsol, and then, with r²SCAN+rVV10, the best at each charge that the defect held. A relaxation stops, often at its first step in the second functional, once it is predicted to gain under 4 meV more in the first or 8 meV in the second, and that gain is counted. One that runs out of steps may have up to 50 meV left. The size correction (after Kumagai and Oba) uses a static permittivity of 11.5 to 15.6 by axis. Of two sites it is on the one that is lowest at a charge of 0, by 0.50 eV in PBEsol. Its other charges were started only there, and on another site its levels may differ.", "The remaining notes are on the crystal's structure and ground state.", "The gap in r²SCAN+rVV10 is typically 20 to 30% too narrow, by our tests."], "values": {"host_band_gap_eV": 2.15, "stable_charges": [2, 0, -1, -2], "further_charges_may_be_stable": true, "transition_levels": [{"charges": "+2/0", "above_valence_band_eV": 0.87, "below_conduction_band_eV": 1.28}, {"charges": "0/-1", "above_valence_band_eV": 1.41, "below_conduction_band_eV": 0.74}, {"charges": "-1/-2", "above_valence_band_eV": 1.51, "below_conduction_band_eV": 0.64}], "formation_energy_with_fermi_level_at_valence_band_top_eV": {"+2": -0.08, "+1": 1.08, "0": 1.66, "-1": 3.07, "-2": 4.58}, "formation_energy_with_fermi_level_in_mid_gap_eV": 1.66, "growth_for_these_energies": {"favours_the_defect": "most", "chemical_potentials_from_elements_at_0_K_eV": {"Ge": -0.45}, "in_equilibrium_with": ["solid Sr₂GeSe₄ from the Materials Project", "solid GeSe₂ from the Materials Project"]}, "opposite_growth": {"chemical_potentials_from_elements_at_0_K_eV": {"Ge": 0.0}, "in_equilibrium_with": ["elemental Ge"], "adds_to_formation_energy_eV": 0.45}, "unpaired_electrons": {"+2": 0, "0": 0, "-1": 1, "-2": 0}, "capture_of_a_carrier": {"charge_before": 1, "captures": "hole", "zero_phonon_line_eV": 1.17, "relaxation_energy_eV": 0.56, "mean_phonon_energy_meV": 14, "huang_rhys_factor": 38.7, "classical_barrier_to_nonradiative_capture_eV": 0.16, "emission_peak_if_radiative_eV": 0.61, "emission_width_at_300_K_eV": 0.41}}, "structure": {"cell": {"a": 8.451, "b": 12.29, "c": 12.094, "beta": 130.58}, "sites": [["Sr", "4e", 0.0142, 0.1625, 0.4685], ["Sr", "4e", 0.4597, 0.6971, 0.5211], ["Ge", "4e", 0.1589, 0.0507, 0.1638], ["Ge", "4e", 0.4861, 0.0195, 0.6879], ["Se", "4e", 0.0656, 0.2056, 0.2214], ["Se", "4e", 0.0996, 0.0887, 0.9406], ["Se", "4e", 0.253, 0.5575, 0.9575], ["Se", "4e", 0.3224, 0.5079, 0.286], ["Se", "4e", 0.4776, 0.7125, 0.7928]], "relaxed_in": "r²SCAN+rVV10", "starting_structure": "a calculated one from the Materials Project"}, "ground_state": {"method": "r²SCAN+rVV10", "program": "our DFT code", "energy_above_hull_meV_per_atom": 0, "magnetic_order": "none"}, "notes_on_the_results": {"notes": ["Aligned by the mean electrostatic potential, HSE06's valence-band top lies 0.30 eV below r²SCAN+rVV10's, and its conduction-band bottom 0.21 eV above r²SCAN+rVV10's, whose gap is 1.63 eV with the supercell's settings. Unless it is said below, a deep level stays put while those edges move, so its depth changes by that edge's shift.", "The level (+2/0) takes more than one electron at once (negative U), and there the charge +1 lies 0.30 eV higher.", "At a charge of 0, one Se atom nearby moves 1.3 Å towards the site, and then has 1 Se at 2.38 Å and 1 Ge at 2.65 Å, and 4 atoms have between them formed 1 Se–Se bond of 2.38 Å and 2 Ge–Se bonds of 2.58 to 2.65 Å. At a charge of −1, with one unpaired electron and 60% of the atoms' spin on one Ge and two Se, one Se atom nearby moves 1.2 Å towards the site, and then has 1 Se at 2.40 Å and 1 Ge at 2.83 Å, and 4 atoms have between them formed 1 Se–Se bond of 2.40 Å and 2 Ge–Se bonds of 2.76 to 2.83 Å. At a charge of +2, one Se atom nearby moves 2.1 Å, into the empty site, and then has 2 Se at 2.40 to 2.71 Å and 1 Ge at 2.48 Å, and 5 atoms have between them formed 3 Se–Se bonds of 2.40 to 2.71 Å and 1 Ge–Se bond of 2.48 Å. At a charge of −2, one Ge atom nearby moves 1.1 Å towards the site, and then has 3 Se at 2.33 to 2.39 Å and 1 Ge at 2.45 Å, while one other Ge atom moves 0.8 Å towards the site, and 6 atoms have between them formed 2 Ge–Se bonds of 2.33 to 2.86 Å and 1 Se–Se bond of 2.42 Å.", "At a charge of +1 the defect can capture a hole from the valence-band top, which frees 1.17 eV. The atoms then move, by 8.2 amu^½ Å in mass-weighted distance, and give 0.56 eV to phonons, so the emission peaks at 0.61 eV. Of that relaxation, 0.12 eV is the correction for the cell's size, mostly for the ions' polarisation beyond it. The motion and its forces are only those within the cell. By the forces that set off that motion, the phonons' mean energy is 14 meV, and so the Huang–Rhys factor is 39. That makes the band 0.21 eV wide at half its height in the cold, and 0.41 eV at 300 K. The two states' parabolas cross 0.16 eV up, which is the classical barrier to capture without light. Any error in HSE06's gap passes into these energies. This capture is at the level (+2/+1), 1.17 eV above the valence-band top and 0.98 eV below the conduction-band bottom. That isn't among the levels above, since the state at a charge of +1 misses being stable by 0.30 eV where it comes nearest. In that state, with one unpaired electron and 71% of the atoms' spin on one Ge and three Se, one Se atom nearby moves 2.1 Å, into the empty site, and then has 2 Se at 2.38 to 2.47 Å and 1 Ge at 2.77 Å. Stiff modes rule the phonons' mean energy, so the Huang–Rhys factor is a lower bound. In our tests in GaN, this method's emission peaks were 0.15 to 0.9 eV too low.", "Two or more of the vacancy's holes can bond the anions around it in many ways, and the search began from few of those. In our tests on cations' vacancies a wider one lowered some states by over 1 eV, and changed the stable charges of 25 of 38, mostly by adding a positive one low in the gap. So at the charges that hold that many holes the energy may be too high, and a stable charge or a level may be missing or wrong. A separate search, for the crystal's doping limits, found this defect lower, with a formation energy at the valence-band top of 4.34 eV at a charge of −2, 6.14 eV at −3 and 7.81 eV at −4, though perhaps on another site. So a stable charge or a level may be missing or wrong here.", "With the Fermi level less than 0.04 eV above the valence-band top its energy is below zero, so it would form until it had pushed the Fermi level back.", "The charge −1 is stable by only 0.05 eV, which is within this method's error, so it may not be stable at all. At a charge of +2 it has in effect become Se on Ge's site beside a vacancy of Se. No barrier to that change was calculated, so a plain vacancy may persist, with other levels. Only the nearest neighbours are listed, so longer bonds may be left out."], "on_the_method": {"known_error": "This sort of defect wasn't checked systematically, but donors' levels deeper than 0.1 eV were 0.4 eV from measured ones on average, and anion vacancies' 0.6 eV; formation energies were 0.5 eV off for Schottky and Frenkel pairs, nearly all in halides, and a like calculation of neutral oxygen vacancies was 0.8 eV off."}}, "run_times": {"this_property": ["Our DFT code, r²SCAN single point (36 atoms, 12 k-points): 48 s on 4 vCPUs (AMD EPYC).", "Our DFT code, r²SCAN single point (36 atoms, 54 k-points): 38 s on 16 vCPUs (AMD EPYC).", "Our DFT code, r²SCAN single point with band energies, 3 runs (36 atoms, 12 k-points): from 33 s (bands at 29 k-points) to 57 s (bands at 54 k-points) on 16 vCPUs (AMD EPYC), summing to 2.0 min.", "Our DFT code, HSE06 single point with band energies (36 atoms, 8 k-points, bands at 2 k-points): 6.0 min on 32 vCPUs (AMD EPYC).", "Our DFT code, r²SCAN single point with band energies (36 atoms, 24 k-points, bands at 4 k-points): 19 s on 16 vCPUs (AMD EPYC).", "Our DFT code, r²SCAN DFPT Γ-point phonons, permittivity and Born charges with their ground state (36 atoms, 24 k-points, further k-points of its own for the field's response): 7.3 min on 16 vCPUs (AMD EPYC).", "pydefect, finite-size charge corrections, 20 runs: 2 to 3 s each on 4 vCPUs (AMD EPYC), summing to 43 s.", "Its runs, timed or not, include those on the perfect crystal, and any on an element, but not those behind its hull of competing phases."]}}